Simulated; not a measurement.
{"stack_from_the_bottom_up": "Cu(111) | about 3 B atoms per nm² | Cu(111)", "subject": "The electrical resistance and the adhesion of a join that holds foreign atoms, such as an etch, a precursor or the air leaves, as at the floor of a via in a chip's wiring.", "series": ["Conductors on both sides of about 3 B atoms per nm² (what changes is the conductor)", "B between two crystals of Cu(111) (what changes is its amount)", "About 3 foreign atoms per nm² between two crystals of Cu(111) (what changes is their element)"], "method": {"structure": "Plane-wave PAW r²SCAN in our DFT code, at 0 K, with a smooth cutoff centred on 450 eV and no spin–orbit coupling. The slab has 121 atoms and 66 Å², with vacuum beyond it and a dipole correction. Its crystals share one plane lattice, at which each bulk was relaxed along the normal. Each lead's outer planes keep that bulk's spacing, and the upper ones move as one block. The rest was relaxed with 12 k-points in the plane and 0.2 eV of Gaussian smearing, without spin.", "search": "The learned potentials PET-MAD-XS and PET-MAD proposed forms, in 1,125 relaxations and short anneals. Those varied each crystal's translation and twin, the foreign atoms' places, and the number of each lead's atoms at its face (by whole formula units), which come from or go to its bulk. 4 of 4 independent searches ended within 0.01 J/m² of PET-MAD's lowest. r²SCAN relaxed 13 forms, and the lowest that kept both leads' crystals whole is given. The faces, their orientation and the repeat were chosen, and the foreign atoms were kept at the join and from forming a gas's molecules, so their loss wasn't tried.", "resistance": "Landauer transmission at zero bias between two semi-infinite perfect crystals, from plane-wave PAW DFT in our DFT code, in r²SCAN, PBEsol and LAK (the meta-GGA of Lebeda, Aschebrock and Kümmel), all on one structure. The junction's potential comes from a slab of 241 atoms, with about 15 Å or more of each crystal, k-points that span 38 Å or more, a Gaussian smearing of 0.1 eV and no search for lower electronic states. Each crystal's potential comes from a bulk run of its own. The plane waves fade out smoothly around 450 eV in r²SCAN, 360 eV in PBEsol and 570 eV in LAK. The conductance per area, G, is averaged over the electrons' energies at 300 K, with the atoms at rest, and is summed over 74 inequivalent k-points in r²SCAN, on a fixed mesh of 12×12. With G₁ and G₂ the perfect crystals' ballistic conductances, the specific resistance is 1/G − (1/G₁ + 1/G₂)/2, a formula that takes the arriving electrons' directions to be randomised. 1 fΩ m² is 10⁻¹⁵ Ω m².", "adhesion": "The work of separation is the least that was found for a cut at the join, with the foreign atoms free to take any place on either face, so a fast crack may need more. The leads' atoms only relax after each such move, though that can rebuild a face. None comes from or goes to the bulk on parting, so the faces keep any vacancies of the join. The potentials relaxed 695 partings, and r²SCAN their best 6. Those came from two independent searches, whose works agreed within 0.01 J/m². They tried other places for the foreign atoms only in cuts that ran among them or within about a plane of the nearest, though then from any depth, and only relaxed the other cuts. Each half keeps the stack's plane lattice, and was shaken and relaxed by r²SCAN, with no other search for reconstructions. The energies are single points with 28 k-points and 0.15 eV of smearing, extrapolated to none, each with a search for lower electronic states, which tries other magnetic orders in r²SCAN only. PBEsol and RPBE use r²SCAN's structures, scaled evenly to their own mean volume of the two leads."}, "checks_and_errors": {"resistance": "This method missed its lab check. On sharp joins of 27 pairs of elemental metals, the main method differed from the resistances measured in cold, mostly sputtered multilayers by a factor of 1.8 on average, with 16 too high, and several off by over threefold. A magnet counted by a quarter of the sum of its two spins' resistances. Without the 4 pairs that mix most in those samples the mean factor was 1.6. Where two pairs' measurements differ by over 75%, it ordered them rightly 83% of the time. Through a layer of h-BN it was many orders of magnitude under the one measurement, whose transferred sheet may not have been in clean contact. We found no usable measurement for a conducting liner, a residue or a compound's join. As a second code, SIESTA with TBtrans repeated 88 of our smaller junctions in PBEsol, on the same structures and by the same formula. Of those, 53 had a liner or residue, and 81 were drawn at random. It gave no result on 2 more. It hadn't finished 2 more. Our DFT code's whole resistance differed from SIESTA's by a median 1.9%, and by at most 17%.", "adhesion": "Works of adhesion missed our lab check, on 12 similar pairs, nearly all with Cu. Clean cells at 0 K differed from the measurements, most of which were made hot, by 99% of their size on average (10 too high).", "our_tests_of_these_stacks": "In 12 stacks, longer leads with refined k-points moved the resistance by under 4%, but by 9% through graphene. In eight, denser k-points moved the work by under 1%. The structure is far less sure. Nearly tied forms have differed twofold in resistance. In ten such joins a repeat of 1.6 to 2 times the area, with nearly the same amount, changed the resistance by a median 11% and by up to 33%. It changed the work by a median 11% and by up to 43%, except that the weakest join's doubled. Those changes include any misses of the searches. In 12 drawn at random, a search of twice the effort from another seed ended over 0.01 J/m² lower twice and higher twice, by up to 0.09 J/m² (about 4% of a typical work). ", "limits": "A join with foreign atoms is in the lowest form that was found with the conductors' faces free to rearrange, and not as a process would leave it. Leads of one conductor are aligned or twinned, so their clean join has no ordinary grain boundary and little or no resistance, whereas two conductors' has its own. The repeat is too small for wide islands. Semilocal functionals can make an oxide or a halide conduct too well."}, "layers_in_r²SCAN": {"lower Cu": {"crystal": "fcc", "surface_cells": 12, "principal_strains_in_the_plane_percent": [0.0, 0.0], "strain_along_the_normal_percent": 0.0}, "B": {"atoms": {"B": 2}, "atoms_per_nm2": 3.0, "range_of_their_heights_A": 0.98}, "upper Cu": {"crystal": "fcc", "surface_cells": 12, "principal_strains_in_the_plane_percent": [0.0, 0.0], "strain_along_the_normal_percent": 0.0, "least_angle_between_its_closest_rows_and_those_of_the_crystal_below_deg": 0, "orientation": "the lower lead's"}, "the_conductor's_atoms_at_the_join_beyond_two_perfect_faces": -1}, "resistance": {"by_method": {"r²SCAN": {"specific_resistance_fOhm_m2": 0.198, "conductance_per_fOhm_m2": 0.9141, "perfect_crystal's_ballistic_conductance_per_fOhm_m2": 1.12, "percent_of_channels_reflected": 18.1, "change_in_the_resistance_on_every_other_k_point_percent": 3.5}, "PBEsol": {"specific_resistance_fOhm_m2": 0.195, "conductance_per_fOhm_m2": 0.916, "perfect_crystal's_ballistic_conductance_per_fOhm_m2": 1.11, "percent_of_channels_reflected": 17.8, "change_in_the_resistance_on_every_other_k_point_percent": 3.8}, "LAK": {"specific_resistance_fOhm_m2": 0.207, "conductance_per_fOhm_m2": 0.908, "perfect_crystal's_ballistic_conductance_per_fOhm_m2": 1.12, "percent_of_channels_reflected": 18.8, "change_in_the_resistance_on_every_other_k_point_percent": 2.0}}, "range_across_methods_as_percent_of_their_mean": 5.9, "what_it_adds_to_a_via_of_10_by_10_nm_in_r²SCAN_ohm": 1.98}, "adhesion": {"the weakest cut": {"work_of_separation_J_m2": {"r²SCAN": 3.02, "PBEsol": 3.2, "RPBE": 2.17}, "B_atoms_on_each_half": {"lower": 2, "upper": 0}, "outer_layers_of_each_relaxed_half_ending_at_its_face": {"lower": "12 Cu / 11 Cu + 2 B", "upper": "12 Cu / 12 Cu / 12 Cu"}, "work_functions_of_the_parted_faces_in_r²SCAN_eV": {"lower half": 4.89, "upper half": 4.85}}}, "other_low_forms": [{"upper_lead's_orientation": "turned by 180° about the normal from the given form's", "r²SCAN_energy_over_the_given_form_J_m2": 0.011, "r²SCAN_specific_resistance_fOhm_m2": 0.218}, {"r²SCAN_energy_over_the_given_form_J_m2": 0.022, "r²SCAN_specific_resistance_fOhm_m2": 0.229}], "bonds_and_charges_in_r²SCAN": {"B": {"its_atoms": {"B": {"atoms": 2, "mean_bader_charge_e": -0.28}}, "their_neighbours": {"B-B": {"shortest_A": 1.64, "within_2.02_A": {"for_each_atom": 1.0, "mean_A": 1.64}}, "B-Cu": {"shortest_A": 2.09, "within_2.59_A": {"for_each_atom": 8.0, "mean_A": 2.28}}}, "the_leads'_atoms_within_its_range_of_heights": {"Cu": {"atoms": 11, "mean_bader_charge_e": 0.02}}, "the_leads'_atoms_that_it_touches_beyond_that_range": {"Cu": {"atoms": 6, "mean_bader_charge_e": 0.05}}}, "the leads' deeper relaxed planes": {"lower Cu": {"Cu": {"atoms": 21, "mean_bader_charge_e": 0.0}}, "upper Cu": {"Cu": {"atoms": 24, "mean_bader_charge_e": 0.0}}}, "net_bader_charge_e_per_nm2": {"B": -0.8}}, "notes": ["From the bottom up, the repeat's layers of atoms around the B are 12 Cu / 12 Cu / 11 Cu + 2 B (over 1.0 Å) / 12 Cu / 12 Cu, with 2.1, 2.1, 2.1 and 2.1 Å between their mean heights. Those foreign atoms have 1 bond to each other. The plane there that the fewest bonds between the leads' atoms cross has 91% as many as in the lower crystal, counting a bond as fading from 2.6 to 2.91 Å."], "structure": {"about": "The relaxed slab. Its first 24 atoms and its next 24 are perfect crystal, which the lower and the upper lead continue.", "cell_A": [[8.7585, 0.0, 0.0], [-4.3793, 7.5851, 0.0], [0.0, 0.0, 32.0]], "atoms_A": [["Cu", -2.92, 5.057, 8.564], ["Cu", 1.46, 0.0, 8.564], ["Cu", 1.46, 2.528, 8.564], ["Cu", 1.46, 5.057, 8.564], ["Cu", 5.839, 0.0, 8.564], ["Cu", 5.839, 2.528, 8.564], ["Cu", -0.73, 3.793, 8.564], ["Cu", -0.73, 6.321, 8.564], ["Cu", 3.649, 1.264, 8.564], ["Cu", 3.649, 3.793, 8.564], ["Cu", 3.649, 6.321, 8.564], ["Cu", -0.73, 1.264, 8.564], ["Cu", -3.649, 6.321, 6.5], ["Cu", 0.73, 1.264, 6.5], ["Cu", 0.73, 3.793, 6.5], ["Cu", 0.73, 6.321, 6.5], ["Cu", 5.109, 1.264, 6.5], ["Cu", 5.109, 3.793, 6.5], ["Cu", -1.46, 5.057, 6.5], ["Cu", 2.92, 0.0, 6.5], ["Cu", 2.92, 2.528, 6.5], ["Cu", 2.92, 5.057, 6.5], ["Cu", 7.299, 0.0, 6.5], ["Cu", -1.46, 2.528, 6.5], ["Cu", 4.308, 0.125, 23.018], ["Cu", 4.308, 2.653, 23.018], ["Cu", 4.308, 5.182, 23.018], ["Cu", -0.071, 0.125, 23.018], ["Cu", -0.071, 2.653, 23.018], ["Cu", -0.071, 5.182, 23.018], ["Cu", 2.119, 6.446, 23.018], ["Cu", 6.498, 1.389, 23.018], ["Cu", -2.261, 3.918, 23.018], ["Cu", -2.261, 6.446, 23.018], ["Cu", 2.119, 1.389, 23.018], ["Cu", 2.119, 3.918, 23.018], ["Cu", 0.659, 6.446, 25.083], ["Cu", 5.038, 1.389, 25.083], ["Cu", 5.038, 3.918, 25.083], ["Cu", -3.72, 6.446, 25.083], ["Cu", 0.659, 1.389, 25.083], ["Cu", 0.659, 3.918, 25.083], ["Cu", 2.848, 5.182, 25.083], ["Cu", 7.228, 0.125, 25.083], ["Cu", -1.531, 2.653, 25.083], ["Cu", -1.531, 5.182, 25.083], ["Cu", 2.848, 0.125, 25.083], ["Cu", 2.848, 2.653, 25.083], ["Cu", 8.014, 1.248, 14.697], ["Cu", -0.087, 5.219, 16.905], ["Cu", -0.786, 6.457, 14.818], ["Cu", 3.69, 1.364, 14.758], ["Cu", 3.615, 3.854, 14.758], ["Cu", 3.54, 6.342, 14.758], ["Cu", 1.424, 0.061, 14.757], ["Cu", 1.496, 2.533, 14.701], ["Cu", 1.257, 5.02, 14.759], ["Cu", 5.804, 0.061, 14.759], ["Cu", 5.972, 2.692, 14.763], ["Cu", 5.733, 5.177, 14.82], ["Cu", -1.445, 2.495, 12.616], ["Cu", -1.414, 4.992, 12.869], ["Cu", 2.925, 0.009, 12.707], ["Cu", 2.956, 2.536, 12.661], ["Cu", 2.893, 5.064, 12.698], ["Cu", 2.905, 7.569, 12.662], ["Cu", 0.744, 1.256, 12.648], ["Cu", 0.773, 3.771, 12.613], ["Cu", 0.718, 6.351, 12.69], ["Cu", 5.131, 1.3, 12.698], ["Cu", 5.098, 3.825, 12.688], ["Cu", -3.652, 6.33, 12.707], ["Cu", -2.18, 3.806, 10.638], ["Cu", -2.175, 6.305, 10.669], ["Cu", 2.201, 1.263, 10.619], ["Cu", 2.208, 3.794, 10.6], ["Cu", 2.184, 6.312, 10.618], ["Cu", 6.567, 1.255, 10.602], ["Cu", 0.009, 2.524, 10.579], ["Cu", -0.009, 5.062, 10.639], ["Cu", 4.38, 0.006, 10.628], ["Cu", 4.398, 2.533, 10.617], ["Cu", 4.382, 5.065, 10.628], ["Cu", 0.005, -0.005, 10.618], ["Cu", 2.129, 3.884, 16.829], ["Cu", 2.098, 6.409, 16.82], ["Cu", 6.511, 1.358, 16.827], ["Cu", 6.452, 3.941, 16.913], ["Cu", -2.274, 6.455, 16.871], ["Cu", 2.125, 1.379, 16.806], ["Cu", 4.336, 2.644, 16.82], ["Cu", 4.27, 5.172, 16.859], ["Cu", 8.683, 0.112, 16.804], ["Cu", -0.116, 2.722, 16.64], ["Cu", 4.325, 0.14, 16.856], ["Cu", 2.844, 2.644, 18.888], ["Cu", 2.824, 5.174, 18.905], ["Cu", 7.225, 0.116, 18.888], ["Cu", -1.526, 2.65, 18.878], ["Cu", -1.544, 5.189, 18.952], ["Cu", 2.843, 0.13, 18.902], ["Cu", 5.043, 1.398, 18.903], ["Cu", 5.014, 3.917, 18.927], ["Cu", 5.023, 6.446, 18.901], ["Cu", 0.641, 1.405, 18.835], ["Cu", 0.644, 3.903, 18.877], ["Cu", 0.655, 6.455, 18.924], ["Cu", 3.577, 1.392, 20.961], ["Cu", 3.565, 3.915, 20.968], ["Cu", 3.569, 6.444, 20.962], ["Cu", -0.801, 1.387, 20.947], ["Cu", -0.803, 3.912, 20.967], ["Cu", -0.805, 6.454, 20.976], ["Cu", 5.769, 0.13, 20.965], ["Cu", 5.773, 2.655, 20.964], ["Cu", -3.002, 5.185, 20.977], ["Cu", 1.379, 0.132, 20.948], ["Cu", 1.382, 2.648, 20.947], ["Cu", 1.377, 5.175, 20.963], ["B", -0.412, 3.299, 14.272], ["B", -1.123, 4.404, 15.256]]}, "run_times": ["r²SCAN relaxation of a bulk crystal, in our DFT code (1 atoms): 5 s on 8 vCPUs (AMD EPYC).", "r²SCAN relaxation of the bulk crystals on their common plane lattice, in our DFT code (1 atoms): 6 s on 8 vCPUs (AMD EPYC).", "search for the stack's forms with the learned potentials PET-MAD-XS and PET-MAD, 4 runs (121 atoms): 1,487 to 2,956 s each on 16 vCPUs (AMD EPYC, Intel Xeon).", "r²SCAN relaxation of the stack, in our DFT code, 13 runs (119 to 122 atoms): 196 to 985 s each on 16 vCPUs (AMD EPYC, Intel Xeon, Intel Xeon 6975P-C).", "r²SCAN single point of a strained bulk crystal, in our DFT code (1 atoms): 15 s on 8 vCPUs (AMD EPYC).", "r²SCAN single point, in our DFT code, 3 runs (121 atoms): 46 to 64 s each on one H100.", "search for the weakest cut with the learned potentials PET-MAD-XS and PET-MAD, 2 runs (121 atoms): 232 to 323 s each on 16 vCPUs (AMD EPYC, Intel Xeon).", "r²SCAN relaxation of one of the parted halves, in our DFT code, 12 runs (48 to 73 atoms): 54 to 224 s each on 16 vCPUs (AMD EPYC, AMD EPYC 9R45, Intel Xeon, Intel Xeon 6975P-C).", "r²SCAN single point, in our DFT code, 2 runs (60 to 61 atoms): 795 to 1,015 s each on 16 vCPUs (AMD EPYC 9755, Intel Xeon 6975P-C).", "PBEsol relaxation of a bulk crystal, in our DFT code (1 atoms): 5 s on 8 vCPUs (AMD EPYC).", "PBEsol single point, in our DFT code, 2 runs (60 to 61 atoms): 294 to 318 s each on 16 vCPUs (AMD EPYC, Intel Xeon).", "RPBE relaxation of a bulk crystal, in our DFT code (1 atoms): 5 s on 8 vCPUs (AMD EPYC).", "RPBE single point, in our DFT code, 2 runs (60 to 61 atoms): 529 to 694 s each on 16 vCPUs (AMD EPYC 9755, Intel Xeon).", "PBEsol single point, in our DFT code (121 atoms): 439 s on 32 vCPUs (Intel Xeon).", "RPBE single point, in our DFT code (121 atoms): 350 s on 32 vCPUs (AMD EPYC).", "r²SCAN transmission in our DFT code, 3 runs (241 atoms): 98 to 107 s each on one H100.", "PBEsol transmission in our DFT code (241 atoms): 91 s on one H100.", "LAK transmission in our DFT code (241 atoms): 137 s on one H100."]}